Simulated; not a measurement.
{"formula": "Sr2Ir2O7", "space_group": "Fd-3m", "property": "band gap", "method": {"name": "HSE06, without phonons or spin–orbit coupling", "program": "dft", "known_error": "In our tests HSE06 left no gap in two magnets that are measured to have one of about 1 eV or more."}, "notes": ["The calculation keeps the crystal's symmetry, so it could miss a gap that needs orbitals or charges to order, or atoms to pair.", "Spin–orbit coupling, which is left out, can open a gap in a partly filled 4d or 5d shell.", "An atomic sphere holds only a third to three quarters of a 4d or 5d ion's spin.", "The remaining notes are on the crystal's structure and ground state.", "Without a U, r²SCAN can turn an insulating oxide or halide with moments into a metal.", "r²SCAN can give a metal moments that are too large, or that the real one lacks, and can choose the wrong order."], "caution": "Some of these results are doubtful; see the notes after them.", "values": {"band_gap_eV": 0.0, "sizes_of_the_largest_moments_within_atomic_spheres_μB": {"Ir": 0.82, "O": 0.26}}, "structure": {"origin_choice": 2, "cell": {"a": 10.43}, "sites": [["Sr", "16c", 0, 0, 0], ["Ir", "16d", 0.5, 0.5, 0.5], ["O", "8a", 0.125, 0.125, 0.125], ["O", "48f", 0.433, 0.125, 0.125]], "relaxed_in": "r²SCAN", "starting_structure": "a calculated one from the Alexandria database"}, "ground_state": {"method": "r²SCAN", "program": "dft", "energy_above_hull_meV_per_atom": 70, "band_gap_eV": 0.0, "band_gap_with_spin_orbit_eV": 0.0, "magnetic_order": "ferromagnetic"}, "notes_on_the_results": {"notes": ["Neither spin has a gap at the Fermi level in HSE06.", "HSE06's state is the lower of two that were found with the d or f orbitals filled differently, by 31 meV per atom.", "The moments change markedly in HSE06: one on Ir is 0.75 μB, against 0.19 μB in r²SCAN.", "HSE06's run for the gap ends with other moments than the ground state's: the net moment per formula unit goes from 1.02 to 0.68 μB and some moments are opposed to the others.", "The remaining notes are on the crystal's structure and ground state.", "The crystal lies 70 meV per atom above another structure of this formula, one built by analogy with a form of Sr₂Sb₂O₇, in space group Imma.", "Spin–orbit coupling takes the ground state's density of states at the Fermi level from 0.55 to 0.39 per eV per atom. So large a change may come from a sharp peak, and is then unreliable."]}, "run_times": {"this_property": ["HSE06 single point with band energies (22 atoms, 4×4×4 k-mesh, bands at 3 k-points, spin-polarised): 9.2 min on 16 vCPUs (AMD EPYC).", "HSE06 single point with band energies (22 atoms, 4×4×4 k-mesh, bands at 3 k-points, spin-polarised): 16 min on 32 vCPUs (AMD EPYC).", "PBEsol+U single point, 3 runs (22 atoms, 2×2×2 k-mesh, spin-polarised): 4 to 11 s each on 4 vCPUs, summing to 20 s.", "PBEsol+U search for the lowest filling of the orbitals (22 atoms, 2×2×2 k-mesh, spin-polarised, light settings): 6.4 min on 4 vCPUs (AMD EPYC 9R45).", "PBEsol+U single point (22 atoms, 2×2×2 k-mesh, spin-polarised): 35 s on 4 vCPUs (Intel Xeon 6975P-C).", "Together these used 11 vCPU-hours."]}}